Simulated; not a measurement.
{"formula": "Y2CuGe2O8", "space_group": "Cm", "property": "orbital make-up of the electronic states", "method": {"name": "r²SCAN+U (U = 3 eV on Cu), with Löwdin's projections of the states", "program": "our DFT code", "known_error": "In our tests on eleven compounds of Cr to Ni, VASP's U, which acts on other orbitals than our DFT code's, gave the d states 1 to 9 points more of the valence edge, in one made the lowest empty state another band's, and moved the d states' centre up by up to 0.4 eV and the anion's p down by up to 0.6 in the five where those were compared, while another choice of orbitals often changes a share by 10 to 60% of itself."}, "notes": ["Our DFT code projects the states on free atoms' orbitals, made orthogonal by Löwdin's method, and our own script averages over energy, so counts and shares are approximate.", "A shell's centre is the mean energy of the middle 80% of its filled states, over all its element's atoms, and its marks are the means around their 10% and 90% points. Its count includes its share of the bonds, so a formally empty shell has one too.", "What a shell has below the lowest energy that is counted, as in the 2s bands of N, O and F, is left out, so its count can be short.", "Energies are from the valence-band top, and states are counted down to −12 eV, or −17 for Ge 4s. A shell may have gaps between its marks, so its centre is a mean and needn't be a level. Weight in a distant band can pull a mark far out, and the centre too.", "The U lowers the filled states of the shell that it acts on and raises the empty ones, so these figures depend on its size.", "The shares of the highest filled and the lowest empty state are means over any states that are degenerate with them. Those within 0.3 eV can differ, since a flatter band nearby can outweigh that state.", "The rest of the states lies in shells that aren't named, such as most elements' outer s, or in no orbital, as between the atoms. Most metals' empty p shells aren't projected on, so their neighbours' counts and shares take in part of that weight.", "The d shell of Y is wide enough to take in part of the neighbours' states, so its weight in the filled states can be too high.", "The remaining notes are on the crystal's structure and ground state.", "In our tests on ten oxides and oxychlorides of divalent Cu, the gap in r²SCAN with a U missed measured ones by 0.4 eV on average, and was from 1.0 too narrow to 0.4 too wide.", "r²SCAN+U can choose the wrong magnetic order, or give one to a crystal that really has none."], "caution": "The crystal's structure or ground state is in some doubt; see the notes after the results.", "structure": {"cell": {"a": 9.49, "b": 15.013, "c": 5.099, "beta": 121.7}, "sites": [["Y", "4b", 0, 0.1191, 0], ["Y", "4b", 0.0027, 0.38, 0.4882], ["Cu", "4b", 0.2081, 0.2927, 0.1859], ["Ge", "2a", 0.245, 0, 0.7842], ["Ge", "2a", 0.741, 0, 0.1908], ["Ge", "4b", 0.2577, 0.2107, 0.7315], ["O", "2a", 0.0711, 0, 0.8215], ["O", "2a", 0.4154, 0, 0.1631], ["O", "2a", 0.5756, 0, 0.8015], ["O", "2a", 0.9169, 0, 0.1559], ["O", "4b", 0.0846, 0.2412, 0.3626], ["O", "4b", 0.2345, 0.4061, 0.3938], ["O", "4b", 0.2442, 0.0925, 0.5645], ["O", "4b", 0.2484, 0.1694, 0.0526], ["O", "4b", 0.2549, 0.328, 0.8852], ["O", "4b", 0.4413, 0.2339, 0.7371]], "relaxed_in": "r²SCAN+U (U = 3 eV on Cu)", "starting_structure": "a guess, made by putting other elements into another crystal's structure, and relaxing or resizing it with learned potentials"}, "values": {"filled_shells": {"Y 4d": {"electrons_per_atom": 1.1, "centre_eV": -3.07, "lower_mark_eV": -5.6, "upper_mark_eV": -1.3}, "Cu 3d": {"electrons_per_atom": 9.2, "centre_eV": -3.16, "lower_mark_eV": -5.3, "upper_mark_eV": -1.0}, "Ge 4s": {"electrons_per_atom": 0.6, "centre_eV": -7.24, "lower_mark_eV": -8.1, "upper_mark_eV": -5.2}, "Ge 4p": {"electrons_per_atom": 0.9, "centre_eV": -4.42, "lower_mark_eV": -5.7, "upper_mark_eV": -2.5}, "O 2p": {"electrons_per_atom": 5.0, "centre_eV": -2.67, "lower_mark_eV": -5.6, "upper_mark_eV": -0.9}}, "shares_within_0.3_eV_of_the_valence_band_top_percent": {"O 2p": 72, "Cu 3d": 23, "Y 4d": 1, "Ge 4p": 1, "the rest": 3}, "shares_within_0.3_eV_of_the_conduction_band_bottom_percent": {"Cu 3d": 63, "O 2p": 30, "Y 4d": 2, "Ge 4p": 1, "the rest": 4}, "shares_of_the_highest_filled_state_percent": {"O 2p": 73, "Cu 3d": 23, "Y 4d": 1, "the rest": 3}, "shares_of_the_lowest_empty_state_percent": {"Cu 3d": 64, "O 2p": 28, "Y 4d": 2, "Ge 4p": 1, "the rest": 5}}, "ground_state": {"method": "r²SCAN+U", "program": "our DFT code", "energy_above_hull_meV_per_atom": 3, "magnetic_order": "antiferromagnetic"}, "notes_on_the_results": {"notes": ["The remaining notes are on the crystal's structure and ground state.", "The electrons with a U may settle in several states, and this is the lowest that a search found in this cell."]}, "run_times": {"this_property": ["Our DFT code, r²SCAN+U single point with density of states (52 atoms, 48 k-points, 448-point k-mesh for the density of states, spin-polarised): 12 min on 16 vCPUs (AMD EPYC)."]}}